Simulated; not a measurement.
{"formula": "Mg2MnWO6", "space_group": "R3", "property": "piezoelectric response", "method": {"name": "r²SCAN+U (U = 1.7 eV on Mn and 3 eV on W), from the Berry phases and stresses of strained cells, the Born charges and the vibrations at Γ, at 0 K, with those charges from Berry phases, and with the electronic permittivity in HSE06, in its magnetic order", "program": "dft", "known_error": "In our tests of r²SCAN on three crystals like wurtzite, d₃₃ was 2 to 20% from the measured one, and a soft crystal's coefficients, or those whose electrons' and atoms' parts largely cancel, can be much further off; none of those tests was on a magnet."}, "notes": ["Perturbation theory here doesn't take r²SCAN with spin, so the electronic permittivity, on which k² and g rest in part, is HSE06's. In our tests HSE06's electronic permittivity was 5% below the measured one in MnO, and 7 to 25% below PBEsol+U's in four oxides.", "The coefficients are the independent ones of one domain, in Voigt's notation, with x along a and y in the plane of a and b. e is for a held strain, and d for a free crystal. Both change sign in the inverted crystal.", "The values leave out spin–orbit coupling.", "The remaining notes are on the crystal's structure and ground state.", "In our tests on oxides of divalent Mn or Ni, the gap in r²SCAN with a U was mostly too narrow, by up to 1.8 eV.", "With spin–orbit coupling a gap in r²SCAN+U is usually too narrow, so it needn't be nearer the real one than the gap without.", "r²SCAN+U can choose the wrong magnetic order, or give one to a crystal that really has none."], "caution": "Some of these results are doubtful; see the notes after them.", "structure": {"cell": {"a": 5.182, "c": 14.025}, "sites": [["Mg", "3a", 0, 0, 0], ["Mg", "3a", 0, 0, 0.4999], ["Mn", "3a", 0, 0, 0.2167], ["W", "3a", 0, 0, 0.7035], ["O", "9b", 0.0035, 0.6424, 0.4338], ["O", "9b", 0.0077, 0.291, 0.6093]], "relaxed_in": "r²SCAN+U (U = 1.7 eV on Mn and 3 eV on W)", "starting_structure": "a calculated one from the Materials Project"}, "values": {"largest_longitudinal_e_C_per_m2": 1.21, "largest_longitudinal_d_pC_per_N": 9.7, "largest_shear_d_pC_per_N": 19.1, "size_of_hydrostatic_d_pC_per_N": 3.7, "largest_longitudinal_g_mV_m_per_N": 61.7, "largest_thickness_coupling_k2_percent": 4.1, "largest_shear_thickness_coupling_k2_percent": 11.4, "largest_clamped_film_e31f_C_per_m2": 1.18, "largest_harvesting_figure_GPa": 9.5, "e_C_per_m2": {"e11": 0.38, "e14": -0.35, "e15": 0.86, "e22": 0.25, "e31": 0.41, "e33": 0.72}, "d_pC_per_N": {"d11": 2.9, "d14": -8.3, "d15": 16.3, "d22": 3.8, "d31": 0.5, "d33": 2.6}, "elastic_constants_GPa": {"C11": 267, "C12": 116, "C13": 82.3, "C33": 243, "C44": 58.8, "C14": 17.0, "C15": 4.4}}, "ground_state": {"method": "r²SCAN+U", "program": "dft", "energy_above_hull_meV_per_atom": 17, "magnetic_order": "antiferromagnetic"}, "notes_on_the_results": {"notes": ["The longitudinal e is largest in size along (x, y, z) = (−0.26, 0.76, 0.59), at +1.21 C/m². Of that, +0.09 comes from the electrons with the atoms held, and +1.12 from the atoms' shifts.", "A plate's most nearly longitudinal thickness vibration has a coupling k² of up to 4.1%, with the plate's normal along (x, y, z) = (−0.15, 0.77, 0.62). Along it, the static permittivity with the cell held is 16.5, and the stiffness against stretching is 218 GPa. A shear thickness vibration's k² is up to 11.4%, with the normal along (x, y, z) = (0.31, 0.95, −0.02). Its motion is along (x, y, z) = (−0.39, 0.21, 0.90), with an e of 0.94 C/m² in size and a stiffness at zero field of 52.0 GPa. The static permittivity along that normal is 15.1.", "In a film that its substrate holds in the plane, the transverse coefficient e₃₁,f, which is the charge on its faces for a stretch in the plane, is up to 1.18 C/m² in size, with the film's normal along (x, y, z) = (−0.09, 0.92, 0.37). With that normal, e₃₁,f is −1.18 C/m² for a stretch along (x, y, z) = (−0.67, −0.33, 0.67), against −0.41 for one across that. Of the −1.18, −0.09 comes from the electrons with the atoms held, and −1.09 from the atoms' shifts. The harvesting figure e₃₁,f²/ε is up to 9.5 GPa, with the normal along (x, y, z) = (−0.09, 0.93, 0.36), where the film's relative permittivity is 16.6.", "In size, the largest longitudinal d is 9.7 pC/N, along (x, y, z) = (−0.19, 0.85, 0.50). The largest voltage coefficient g of a plate with electrodes on its faces, which is d over the free crystal's permittivity, both along its normal, is 61.7 mV m/N, along (x, y, z) = (−0.19, 0.85, 0.48). The largest shear coefficient of any cut is 19.1 pC/N in size, with the field along (x, y, z) = (0.96, 0.26, 0.07), and the shear in a plane that contains the field. The hydrostatic coefficient, which is the polarisation that an equal pressure on all sides gives, is 3.7 pC/N in size. For a field along the polar axis, in whichever sense gives the larger result, the least of the three principal strain coefficients is 0.5 pC/N. That is no further from zero than its error of 0.8 pC/N, so its sign isn't settled.", "For comparison, the crystal was relaxed again and calculated wholly in PBEsol, with a U of 3.9 eV on Mn and 6.2 eV on W. Its volume there is 0.4% larger. Its gap on the k-mesh is then 2.59 eV. That gives a largest longitudinal e of 1.20 C/m² and d of 10.8 pC/N. That relaxation, and any run in PBEsol with phonons or Berry phases, count in this record's times, but not in its values."]}, "run_times": {"this_property": ["r²SCAN+U finite-difference Γ-point phonons with their ground state (20 atoms, 81 k-points, spin-polarised): 12 s on one H100 GPU.", "r²SCAN+U single point with Berry-phase polarisation, 17 runs (20 atoms, 6×6×6 k-mesh, spin-polarised): 46 s to 9.9 min each on 4 vCPUs, summing to 47 min.", "r²SCAN+U single point with Berry-phase polarisation, 2 runs (20 atoms, 6×6×6 k-mesh, spin-polarised): 4 to 5 s each on one H100 GPU.", "r²SCAN+U single point with Berry-phase polarisation, 7 runs (20 atoms, spin-polarised): from 10 s (5×5×5 k-mesh) to 49 s (6×6×6 k-mesh) on 16 vCPUs, summing to 3.4 min.", "HSE06 single point (20 atoms, 25 k-points, spin-polarised): 21 s on 16 vCPUs (Intel Xeon Platinum 8488C).", "HSE06 DFPT permittivity and Born charges with their ground state (20 atoms, 25 k-points, further k-points of its own for the field's response, spin-polarised): 2.8 min on 32 vCPUs (AMD EPYC).", "PBEsol+U single point (20 atoms, 49 k-points, spin-polarised): 3 s on one H100 GPU.", "PBEsol+U single point (20 atoms, 196 k-points, spin-polarised): 36 s on 4 vCPUs (Intel Xeon 6975P-C).", "PBEsol+U relaxation (20 atoms, 49 k-points, spin-polarised, 6 steps): 12 s on 4 vCPUs (Intel Xeon 6975P-C).", "PBEsol+U single point with band energies, 3 runs (20 atoms, 196 k-points, spin-polarised): from 34 s (bands at 15 k-points) to 3.2 min (bands at 48 k-points) on 4 vCPUs, summing to 4.6 min.", "PBEsol+U DFPT Γ-point phonons, permittivity and Born charges with their ground state (20 atoms, 81 k-points, further k-points of its own for the field's response, spin-polarised): 5.4 min on 4 vCPUs (Intel Xeon 6975P-C).", "PBEsol+U single point with Berry-phase polarisation (20 atoms, 5×5×5 k-mesh, spin-polarised): 44 s on 4 vCPUs (Intel Xeon).", "PBEsol+U single point with Berry-phase polarisation, 4 runs (20 atoms, 5×5×5 k-mesh, spin-polarised): 21 to 28 s each on 16 vCPUs (Intel Xeon), summing to 93 s.", "Together these used 6.8 vCPU-hours and 24 s of an H100."]}}